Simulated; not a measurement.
{"formula": "C13H19NO3", "space_group": "P-1", "property": "Bader charges", "method": {"name": "r²SCAN+rVV10, with Bader's analysis of the density", "program": "our DFT code", "known_error": "In our tests on over 100 crystals, our DFT code's and VASP's mean charges of an element differed by 0.01 e in the median, and by about 0.3 e at most, in perchlorates, where our DFT code's match a calculation with all the electrons."}, "notes": ["Sites are numbered by element in the order of the structure's list, and are given only where an element's atoms differ by 0.05 e or more.", "A Bader charge is not an oxidation state: in a salt it's usually smaller, and in an alloy it also counts how the atoms share the space.", "Our own script averages the atoms' charges, and gives any maximum of the density on a bond between two like atoms of a non-metal or metalloid to those atoms.", "The remaining notes are on the crystal's structure and ground state.", "In a crystal of molecules, the gap in r²SCAN+rVV10 was typically 35 to 45% narrower than by G₀W₀ in our tests."], "structure": {"cell": {"a": 5.22, "b": 10.34, "c": 10.993, "alpha": 94.3, "beta": 102.14, "gamma": 102.64}, "sites": [["C", "2i", 0.0201, 0.4178, 0.3152], ["C", "2i", 0.0651, 0.5683, 0.3418], ["C", "2i", 0.1964, 0.7574, 0.0688], ["C", "2i", 0.216, 0.8934, 0.0888], ["C", "2i", 0.2572, 0.6463, 0.7676], ["C", "2i", 0.3278, 0.0701, 0.7897], ["C", "2i", 0.3322, 0.1456, 0.4715], ["C", "2i", 0.3421, 0.6361, 0.4241], ["C", "2i", 0.3489, 0.2063, 0.8068], ["C", "2i", 0.3811, 0.7859, 0.457], ["C", "2i", 0.4159, 0.7061, 0.1226], ["C", "2i", 0.4539, 0.9814, 0.1577], ["C", "2i", 0.4638, 0.126, 0.1705], ["H", "2i", 0.0435, 0.3739, 0.4033], ["H", "2i", 0.0397, 0.6099, 0.2525], ["H", "2i", 0.0919, 0.4084, 0.6139], ["H", "2i", 0.0441, 0.9312, 0.0488], ["H", "2i", 0.1448, 0.2806, 0.052], ["H", "2i", 0.1745, 0.3946, 0.2692], ["H", "2i", 0.1255, 0.8242, 0.7934], ["H", "2i", 0.1413, 0.0058, 0.7332], ["H", "2i", 0.1878, 0.1572, 0.5282], ["H", "2i", 0.182, 0.2474, 0.7656], ["H", "2i", 0.2386, 0.8035, 0.5131], ["H", "2i", 0.2381, 0.5224, 0.0552], ["H", "2i", 0.2863, 0.6025, 0.8557], ["H", "2i", 0.2776, 0.189, 0.385], ["H", "2i", 0.3083, 0.0388, 0.4463], ["H", "2i", 0.3302, 0.8303, 0.3703], ["H", "2i", 0.3757, 0.5893, 0.5106], ["H", "2i", 0.4155, 0.6279, 0.7223], ["H", "2i", 0.4964, 0.6181, 0.3753], ["O", "2i", 0.0294, 0.3309, 0.0014], ["O", "2i", 0.2532, 0.1683, 0.1485], ["O", "2i", 0.4068, 0.5742, 0.1096], ["N", "2i", 0.2923, 0.7897, 0.7915]], "relaxed_in": "r²SCAN+rVV10", "starting_structure": "a measured one from the Crystallography Open Database"}, "values": {"mean_charges_e": {"C": 0.23, "H": 0.1, "O": -1.23, "N": -1.3}, "charges_of_unlike_sites_e": {"C1": 0.03, "C2": 0.03, "C3": 0.53, "C4": -0.01, "C5": 0.38, "C6": -0.03, "C7": -0.02, "C8": 0.03, "C9": 0.0, "C10": 0.03, "C11": 0.56, "C12": -0.01, "C13": 1.49, "H1": 0.0, "H2": -0.01, "H3": -0.02, "H4": 0.1, "H5": 0.65, "H6": 0.01, "H7": 0.46, "H8": 0.05, "H9": 0.0, "H10": 0.07, "H11": -0.01, "H12": 0.62, "H13": 0.04, "H14": 0.0, "H15": 0.01, "H16": 0.0, "H17": -0.01, "H18": 0.03, "H19": -0.01, "O1": -1.23, "O2": -1.27, "O3": -1.18}, "mean_basin_volumes_Å3": {"C": 8.7, "H": 5.7, "O": 15.7, "N": 12.8}}, "ground_state": {"method": "r²SCAN+rVV10", "program": "our DFT code", "energy_above_hull_meV_per_atom": 111, "magnetic_order": "none"}, "run_times": {"this_property": ["Our DFT code, r²SCAN+rVV10 single point with Bader charges (72 atoms, 84 k-points): 56 s on 16 vCPUs (Intel Xeon)."]}}